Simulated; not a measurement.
{"material": "amorphous SiO₂/largely crystalline HfO₂ with an oxide layer of 50% Ba and 50% Pa", "family": "dipole layers between amorphous silica and largely crystalline hafnia", "design": {"dopant": "Ba", "codopant": "Pa", "share": 50}, "added_cations_1e14_per_cm2": {"Ba": 3.63, "Pa": 3.63}, "method": "Learned potentials made this structure. NEP89 quenched the two films, and PET-MAD relaxed them, and then, with every mass set to 25 u, melted the middle of the stack at 5000 K, held it at 3200 K for 4.5 ps, cooled it to 1400 K in 9 ps and then to 100 K, and relaxed it. r²SCAN at 500 eV (PAW, Γ point, dipole correction) then relaxed it for up to 12 steps, towards 0.12 eV/Å. Atoms tagged 0 stayed where the potentials put them, and those tagged 2 moved as one body. The undoped stacks' and crystalline oxides' values were calculated beforehand in the DFT code, with the same PAW files. A threshold shift is the vacuum step of a blank, which is the same stack with a layer of HfO₂, less this stack's.", "check_against_measurements": "This method missed its check: for six elements, differences between mean shifts were 0.32 V off, where 0.25 was allowed and predicting no change gives 0.44. That supports a large change's direction, and not its size. The other quantities are unchecked. No measured shift was compared for Ba. No measured shift was compared for Pa.", "limits": "There is no silicon channel, gate metal or fixed charge, and the layer was put at the interface by hand. The potentials have no explicit long-range electrostatics. PET-MAD's energies favour large dipoles more than r²SCAN's do, so it probably exaggerates differences between layers. The slab's free faces can set its gap. The melt's height is fixed by an assumed volume for each oxide, which the added thickness mostly repeats.", "note": "This is one small glass. Its step scatters from glass to glass by 0.6 to 1.2 V, depending on the layer, so only the mean of many is a prediction. A state's shares are as the DFT code divides it among the atoms, and another division would give other shares.", "zero_of_the_shifts": "The blank only adds HfO₂ to HfO₂, which should shift nothing, yet its vacuum step lies 0.26 ± 0.05 V from that of the stack with no layer, for an unknown cause. So the zero of these shifts is unsure by about that much, and those from the blank were mostly more negative than the measured ones.", "threshold_shift_of_all_cells_V": {"mean": -0.665, "standard_error": 0.073, "cells": 128, "mean_from_the_stack_with_no_layer": -0.401}, "r2SCAN": {"vacuum_step_hafnia_less_silica_eV": -0.667, "slab_gap_eV": 2.888, "highest_filled_state_shares": {"Si": 0.0, "O": 0.95, "Hf": 0.04, "Ba": 0.0, "Pa": 0.01}, "lowest_empty_state_shares": {"Si": 0.0, "O": 0.11, "Hf": 0.01, "Ba": 0.0, "Pa": 0.87}, "threshold_shift_V": -1.265, "largest_force_left_eV_per_angstrom": 0.12, "dopants": {"Ba": {"effective_coordination_number": 6.36, "oxygen_bond_angstrom": 2.788, "share_of_its_oxygens_on_Si": 0.4, "share_of_its_oxygens_on_Hf": 0.56}, "Pa": {"effective_coordination_number": 4.72, "oxygen_bond_angstrom": 2.143, "share_of_its_oxygens_on_Si": 0.18, "share_of_its_oxygens_on_Hf": 0.53}}, "Si_O_Si_bridges": 43, "oxygens_on_one_Si": 10, "O_O_bonds": 0}, "structure_from_the_learned_potentials": {"cell_angstrom": [10.5, 10.5, 30.0], "elements": "Si O O O O Si Si O O O Si O Si O O Si Si O Si Si O O O O O O O Si O O Si O O O O O O O Si O Si Si O O Si O Si O O O O Si O O O O Si O O O Si O O Si O O Si O O Si Si Si O Hf Hf O O O O O O O O Hf O Hf O O O O O Hf O Hf O Hf O O O O O Hf Hf O O Hf Hf O O O O O Hf Hf O O O O Hf Hf O O O O Hf Hf O O O O Hf Hf O O Hf Hf O Hf Hf O O O Hf O Ba O Ba Ba O O O O Pa O O Pa O O Pa Ba Pa O O O O O", "tags": "0000010110110111001010101011001011000011011001010110110111100001101001002212221211111122212121211221211122121112221111221221121112222221122122111111111111111111111111", "positions_angstrom": [[2.89, 8.423, 6.007], [7.888, 6.806, 6.355], [8.286, 2.009, 7.333], [9.665, 8.575, 5.859], [4.387, 8.602, 5.431], [6.827, 3.226, 14.536], [6.776, 9.222, 8.888], [4.056, 3.035, 10.216], [2.474, 6.64, 12.43], [8.072, 8.752, 8.024], [9.196, 8.986, 13.419], [9.608, 6.176, 11.04], [1.938, 3.24, 7.074], [7.144, 0.01, 9.866], [2.143, 4.745, 10.882], [9.139, 5.026, 10.026], [1.843, 8.073, 8.548], [3.144, 2.26, 6.594], [9.757, 6.191, 12.68], [1.388, 6.0, 6.548], [6.342, 2.247, 10.831], [4.971, 0.527, 5.842], [1.936, 9.248, 12.545], [1.742, 9.541, 5.649], [7.465, 2.84, 13.073], [8.966, 5.626, 8.543], [7.909, 4.313, 10.843], [7.728, 2.842, 11.48], [0.643, 9.047, 8.007], [0.4, 2.81, 6.77], [10.372, 2.246, 10.167], [2.182, 4.626, 6.311], [4.159, 8.427, 11.662], [5.451, 2.416, 14.899], [7.006, 9.18, 5.596], [5.868, 2.868, 6.286], [1.496, 6.551, 8.08], [10.315, 5.756, 6.251], [2.59, 8.07, 11.657], [6.649, 8.264, 10.236], [8.16, 8.385, 6.43], [7.123, 9.537, 11.217], [8.527, 9.472, 11.997], [10.125, 0.452, 6.379], [8.85, 5.644, 6.92], [1.418, 2.182, 10.792], [0.329, 9.528, 6.469], [2.05, 8.115, 10.127], [4.987, 1.571, 8.345], [9.127, 1.975, 11.22], [0.435, 5.08, 12.96], [9.874, 1.693, 7.351], [10.122, 10.071, 14.178], [6.037, 9.889, 12.377], [2.157, 7.042, 5.571], [8.464, 5.848, 13.562], [5.047, 8.685, 13.006], [10.155, 3.793, 9.762], [10.166, 7.737, 12.983], [5.635, 9.435, 7.761], [4.702, 1.822, 6.753], [6.578, 3.609, 8.647], [3.113, 8.473, 7.624], [2.034, 5.061, 12.487], [8.134, 8.477, 14.524], [1.97, 3.516, 8.659], [2.446, 3.366, 10.162], [10.328, 1.296, 8.836], [8.047, 4.34, 6.456], [5.497, 2.637, 9.484], [7.188, 3.207, 7.178], [5.518, 9.542, 6.148], [3.568, 2.202, 22.741], [0.067, 0.732, 24.134], [7.078, 6.726, 14.771], [7.063, 2.201, 22.746], [5.312, 4.689, 24.511], [5.318, 7.13, 24.562], [4.523, 7.994, 18.579], [5.319, 9.938, 24.507], [2.656, 4.363, 16.003], [1.374, 6.949, 14.883], [6.06, 8.125, 16.283], [6.276, 6.831, 18.025], [1.304, 0.806, 20.461], [0.209, 3.635, 20.14], [0.064, 4.729, 22.554], [0.062, 7.453, 22.749], [0.073, 9.98, 22.55], [8.83, 9.005, 20.97], [1.82, 9.936, 24.505], [4.592, 4.049, 16.132], [3.565, 4.73, 22.555], [3.791, 7.123, 20.188], [0.065, 2.204, 22.748], [9.755, 0.331, 20.43], [7.29, 8.518, 18.65], [3.566, 7.45, 22.751], [8.813, 4.689, 24.509], [10.305, 4.618, 16.147], [7.07, 7.449, 22.742], [3.119, 10.479, 20.346], [5.735, 1.731, 19.149], [7.722, 5.896, 19.201], [1.82, 1.877, 24.557], [3.568, 0.731, 24.132], [3.466, 3.848, 19.574], [8.812, 7.133, 24.569], [8.796, 3.654, 20.96], [2.551, 5.799, 19.15], [7.685, 0.714, 19.838], [3.572, 9.975, 22.55], [7.066, 5.983, 24.138], [8.814, 3.319, 23.036], [5.46, 3.21, 20.764], [5.358, 8.166, 21.024], [10.487, 1.439, 16.651], [2.776, 10.354, 18.252], [7.065, 0.734, 24.136], [8.815, 8.569, 23.034], [10.244, 4.985, 18.805], [1.813, 4.685, 24.51], [8.82, 9.942, 24.502], [5.138, 5.572, 19.824], [1.119, 1.214, 18.18], [1.815, 8.566, 23.033], [1.987, 3.623, 20.996], [2.292, 8.5, 20.727], [0.416, 7.403, 17.313], [5.313, 1.882, 24.564], [5.315, 3.321, 23.036], [5.319, 8.567, 23.035], [1.809, 7.128, 24.563], [7.066, 9.979, 22.553], [0.061, 5.981, 24.139], [6.884, 9.402, 20.34], [5.199, 0.017, 20.113], [1.816, 3.319, 23.034], [3.563, 5.981, 24.141], [3.698, 1.838, 19.772], [8.814, 1.882, 24.563], [7.067, 4.727, 22.554], [6.998, 4.514, 20.402], [1.739, 3.145, 18.524], [3.922, 1.4, 13.057], [4.959, 5.741, 16.929], [8.406, 10.179, 16.801], [10.328, 7.393, 19.739], [7.226, 3.296, 18.676], [2.976, 8.134, 16.4], [5.728, 0.497, 17.442], [4.256, 9.398, 14.226], [1.573, 5.939, 16.836], [6.208, 4.728, 14.723], [9.949, 2.065, 19.241], [8.738, 4.212, 17.373], [10.277, 10.013, 18.782], [7.719, 6.002, 16.639], [1.652, 8.965, 14.712], [0.333, 2.556, 14.479], [4.412, 9.473, 16.829], [5.79, 7.345, 13.414], [2.277, 0.321, 15.154], [2.72, 3.841, 13.256], [7.996, 2.951, 15.637], [4.646, 3.17, 17.913]]}, "structure_after_r2SCAN": {"cell_angstrom": [10.5, 10.5, 30.0], "elements": "Si O O O O Si Si O O O Si O Si O O Si Si O Si Si O O O O O O O Si O O Si O O O O O O O Si O Si Si O O Si O Si O O O O Si O O O O Si O O O Si O O Si O O Si O O Si Si Si O Hf Hf O O O O O O O O Hf O Hf O O O O O Hf O Hf O Hf O O O O O Hf Hf O O Hf Hf O O O O O Hf Hf O O O O Hf Hf O O O O Hf Hf O O O O Hf Hf O O Hf Hf O Hf Hf O O O Hf O Ba O Ba Ba O O O O Pa O O Pa O O Pa Ba Pa O O O O O", "tags": "0000010110110111001010101011001011000011011001010110110111100001101001002212221211111122212121211221211122121112221111221221121112222221122122111111111111111111111111", "positions_angstrom": [[2.89, 8.423, 6.007], [7.888, 6.806, 6.355], [8.286, 2.009, 7.333], [9.665, 8.575, 5.859], [4.387, 8.602, 5.431], [7.006, 3.463, 14.496], [6.776, 9.222, 8.888], [4.071, 3.044, 10.211], [2.763, 6.748, 12.269], [8.072, 8.752, 8.024], [9.392, 9.176, 13.268], [9.715, 6.241, 10.978], [1.938, 3.24, 7.074], [7.158, 0.071, 9.776], [2.191, 4.83, 10.79], [9.194, 5.067, 10.023], [1.843, 8.073, 8.548], [3.144, 2.26, 6.594], [9.912, 6.364, 12.604], [1.388, 6.0, 6.548], [6.368, 2.294, 10.838], [4.971, 0.527, 5.842], [2.05, 9.363, 12.49], [1.742, 9.541, 5.649], [7.551, 2.925, 13.048], [8.966, 5.626, 8.543], [7.952, 4.38, 10.833], [7.769, 2.907, 11.455], [0.643, 9.047, 8.007], [0.4, 2.81, 6.77], [10.392, 2.272, 10.154], [2.182, 4.626, 6.311], [4.275, 8.698, 11.54], [5.622, 2.691, 14.902], [7.006, 9.18, 5.596], [5.868, 2.868, 6.286], [1.496, 6.551, 8.08], [10.315, 5.756, 6.251], [2.733, 8.218, 11.59], [6.75, 8.325, 10.272], [8.16, 8.385, 6.43], [7.264, 9.656, 11.158], [8.717, 9.634, 11.838], [10.125, 0.452, 6.379], [8.85, 5.644, 6.92], [1.426, 2.246, 10.809], [0.329, 9.528, 6.469], [2.1, 8.187, 10.104], [4.987, 1.571, 8.345], [9.138, 2.014, 11.189], [0.632, 5.306, 12.902], [9.874, 1.693, 7.351], [10.293, 10.268, 14.049], [6.221, 10.044, 12.344], [2.157, 7.042, 5.571], [8.619, 6.05, 13.484], [5.157, 8.882, 12.904], [10.181, 3.815, 9.739], [10.345, 7.906, 12.869], [5.635, 9.435, 7.761], [4.702, 1.822, 6.753], [6.578, 3.609, 8.647], [3.113, 8.473, 7.624], [2.208, 5.229, 12.376], [8.283, 8.693, 14.329], [1.97, 3.516, 8.659], [2.462, 3.404, 10.158], [10.328, 1.296, 8.836], [8.047, 4.34, 6.456], [5.51, 2.641, 9.483], [7.188, 3.207, 7.178], [5.518, 9.542, 6.148], [3.95, 2.701, 22.55], [0.449, 1.231, 23.943], [7.214, 6.991, 14.64], [7.445, 2.701, 22.554], [5.694, 5.188, 24.32], [5.7, 7.63, 24.37], [4.845, 8.451, 18.423], [5.701, 10.438, 24.316], [2.872, 4.738, 15.848], [1.823, 7.242, 14.701], [6.316, 8.5, 16.151], [6.559, 7.191, 17.873], [1.665, 1.286, 20.252], [0.605, 4.116, 19.932], [0.446, 5.229, 22.362], [0.444, 7.952, 22.557], [0.454, 10.48, 22.358], [9.21, 9.46, 20.772], [2.202, 10.435, 24.314], [4.806, 4.448, 15.97], [3.947, 5.23, 22.364], [4.141, 7.582, 20.06], [0.447, 2.704, 22.556], [10.116, 0.794, 20.23], [7.629, 8.851, 18.498], [3.948, 7.95, 22.56], [9.195, 5.188, 24.318], [10.553, 5.001, 15.983], [7.452, 7.948, 22.551], [3.504, 10.976, 20.205], [6.089, 2.145, 18.921], [8.125, 6.225, 18.937], [2.202, 2.377, 24.366], [3.95, 1.231, 23.941], [3.848, 4.305, 19.425], [9.193, 7.633, 24.377], [9.19, 4.156, 20.762], [2.913, 6.269, 19.03], [8.069, 1.122, 19.587], [3.954, 10.475, 22.359], [7.448, 6.482, 23.947], [9.196, 3.818, 22.845], [5.794, 3.72, 20.596], [5.732, 8.623, 20.838], [10.791, 1.825, 16.515], [3.158, 10.834, 18.111], [7.446, 1.233, 23.945], [9.197, 9.068, 22.842], [10.67, 5.445, 18.552], [2.195, 5.185, 24.318], [9.201, 10.441, 24.31], [5.558, 6.079, 19.586], [1.484, 1.657, 18.012], [2.197, 9.066, 22.842], [2.363, 4.092, 20.817], [2.66, 8.98, 20.551], [0.594, 7.826, 16.953], [5.695, 2.382, 24.372], [5.696, 3.82, 22.845], [5.7, 9.066, 22.843], [2.191, 7.627, 24.372], [7.448, 10.478, 22.362], [0.443, 6.481, 23.948], [7.262, 9.833, 20.148], [5.588, 0.487, 19.991], [2.198, 3.819, 22.842], [3.944, 6.48, 23.95], [4.086, 2.301, 19.613], [9.195, 2.381, 24.372], [7.449, 5.226, 22.363], [7.369, 4.947, 20.231], [2.131, 3.584, 18.359], [4.184, 1.65, 13.023], [5.192, 6.171, 16.695], [8.736, 10.478, 16.633], [10.754, 7.886, 19.524], [7.571, 3.679, 18.544], [3.128, 8.585, 16.393], [6.05, 0.86, 17.301], [4.369, 9.599, 14.123], [1.817, 6.326, 16.668], [6.384, 4.975, 14.543], [10.313, 2.546, 19.053], [9.029, 4.608, 17.246], [10.657, 10.446, 18.605], [7.897, 6.284, 16.453], [1.864, 9.28, 14.648], [0.554, 2.852, 14.334], [4.684, 9.846, 16.697], [5.841, 7.512, 13.312], [2.532, 0.638, 15.067], [2.895, 4.001, 13.133], [8.21, 3.293, 15.566], [5.003, 3.629, 17.756]]}, "run_times": ["melt and quench of 2 cells with the learned potential PET-MAD, 64 runs (166 atoms): 2,533 to 7,048 s each on 4 vCPUs (AMD EPYC, Intel Xeon).", "r²SCAN relaxation, 128 runs (166 atoms): 292 to 1,799 s each on 16 vCPUs (AMD EPYC, Intel Xeon).", "HSE06 single point, 4 runs (166 atoms): 450 to 884 s each on 16 vCPUs (AMD EPYC, Intel Xeon)."]}